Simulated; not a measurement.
{"formula": "LaPtSn", "space_group": "P-62m", "property": "barrier to an atom's migration", "of": {"atom": "La", "mechanism": "vacancy", "path": "the easiest that leads in all three directions"}, "method": {"name": "r²SCAN in a supercell, on paths from nudged elastic bands in the learned potential PET-MAD", "program": "The DFT code, with UPET 0.3.1 and ASE 3.30 for the paths", "known_error": ""}, "notes": ["The barrier is the least energy, above the lowest form of one isolated vacancy, at which the hops that were found join into one network in three directions. The energy to make the vacancy, its binding to other defects, and zero-point motion are left out.", "The supercell has 54 atoms and repeats every 11.4 Å, with the crystal's lattice held. The vacancy is neutral, since the crystal is a metal.", "The potential's own figures and the size corrections come from structures that the learned potential PET-MAD relaxed and DFT didn't. The potential was trained on r²SCAN.", "Each energy has its own size correction, for the strain between the defect and its periodic copies, which the potential finds in a cell of 324 atoms.", "The search follows a limited number of forms and hops, and can miss a lower path.", "Fixed settings of the search for hops, unless a run says otherwise: BFGS relaxes the defect's forms to 0.015 eV/Å or for 150 steps, whichever comes first. Each hop is first relaxed halfway along, in up to 5 of the roomiest ways past the atoms in between. Only hops that may bear on a barrier, and a few more, get a band, by one of those ways. Another way gets one only if its middle lies below that band's top, so a lower way can be missed. A band starts with 5 to 9 images between its ends, and has springs of 1 eV/Å² and the improved tangent. FIRE moves it to 0.3 eV/Å or for 25 steps, and then, with its top image climbing and looser limits for the others, to 0.04 eV/Å or for 80 steps. A band that passes a resting place is split there. A top image that hasn't settled is then moved on its own, by BFGS. A hop is given up if its ends relax to other places, if over 0.12 eV/Å is left on its top image, or if an atom jumps over 2.2 Å between images. In a larger cell BFGS relaxes each form and saddle to 0.01 eV/Å or for 110 steps, with a saddle kept from moving along its unstable mode, or along its band if none is found. It counts as lost there if its fastest atom's distance to one of its 4 nearest neighbours changes by over 0.3 Å. Any band still running 120 minutes into the search is stopped, and so is any relaxation at 180 minutes.", "Fixed settings of the denser bands in PET-MAD: up to 12 hops that still have no saddle, and may decide the easiest path or the barrier that was asked for, get such bands from two starts, and keep the lower. Those have 7 to 35 images between their ends, whatever number the run has set, and springs of 5 eV/Å². FIRE moves them whole for up to 250 steps, and only then do their top images climb, by BFGS. They are given up 220 minutes into the search, and in this potential the search's other two limits on time are 180 minutes longer than usual.", "Fixed settings of DFT's correction of a hop: it takes up to 10 quasi-Newton steps, which start from the potential's force constants and move no atom over 0.2 Å. They end once the next is predicted to change the energy by under 0.02 eV, or 0.06 after the last that is allowed, and that change is added. A saddle whose first forces reach 0.15 eV/Å (rms) is also tested by a step off it, if any step is left.", "The values leave out spin–orbit coupling."], "caution": "Some of these results are doubtful; see the notes after them.", "values": {"barrier_in_all_three_directions_eV": 3.01, "hops_calculated_in_DFT": [{"between": "two La sites", "length_Å": 4.2, "direction": "along c", "saddle_above_the_lowest_form_eV": 3.01}], "neighbours_of_the_moving_atom": {"at_the_limiting_saddle": "2 Pt at 2.84 Å and 3 Sn at 3.02 to 3.14 Å", "nearest_other_atom_there": "Pt at 3.67 Å", "nearest_Pt_there_had_they_not_moved": "2.41 Å", "nearest_Pt_when_it_is_on_its_lattice_site": "5 at 3.13 to 3.19 Å"}, "size_correction_in_the_barrier_eV": 0.01, "by_the_learned_potential_alone": {"barrier_in_all_three_directions_eV": 2.56, "energies_along_the_limiting_hop_without_size_correction_eV": [0.0, 0.38, 1.23, 2.15, 2.55, 2.2, 1.29, 0.41, 0.0], "limiting_hop_bows_by_Å": 0.3}}, "structure": {"cell": {"a": 7.691, "c": 4.203}, "sites": [["La", "3f", 0.4144, 0, 0], ["Pt", "1a", 0, 0, 0], ["Pt", "2d", "1/3", "2/3", 0.5], ["Sn", "3g", 0.7522, 0, 0.5]], "relaxed_in": "r²SCAN", "starting_structure": "a calculated one from the Materials Project"}, "ground_state": {"method": "r²SCAN", "program": "dft", "energy_above_hull_meV_per_atom": 0, "magnetic_order": "none"}, "notes_on_the_results": {"notes": ["The path also needs 1 other kind of hop, with a lower saddle, which this calculation left to the potential. Only hops between La's own sites were tried, though in an alloy a path through another element's may be lower.", "On the potential's vacancy and saddle, r²SCAN found forces of 0.11 eV/Å (rms). Relaxing them in r²SCAN moved atoms by up to 0.09 Å. That took 1 step for the vacancy and 1 step for the saddle.", "Of 4 candidate hops, the potential has a finished band for 2. The search dropped 2 of the 4 beforehand, for lying over about 5 eV halfway or for sliding to another resting place. With no correction for the cell's size, it has the limiting hop's top at 2.55 eV. The lowest hop that this calculation left to the potential is one of 4.01 Å along ⟨2 −1 0⟩, with its top at 1.80 eV.", "The easiest path, which crosses the crystal in the ab plane, takes 2.04 eV, by a calculation that rests partly on structures which only the potential relaxed.", "In the supercell the potential has 1.80 eV for the saddle that limits its own easiest path, and on the same structures, with no atom moved, a second potential, PET-OMat, has 2.03 eV."]}, "run_times": {"this_property": ["The learned potential PET-MAD, relaxations and nudged elastic bands for a vacancy's hops, then single points of the smaller cell in PET-OMat (53 atoms, at least 2 paths, minima and saddles relaxed again with 323 atoms): 2.2 min on 16 vCPUs (AMD EPYC).", "The learned potential PET-MAD, finite-difference Hessian to precondition DFT's steps, 2 runs (53 atoms): 33 to 45 s each on 4 vCPUs (AMD EPYC).", "r²SCAN single point, 4 runs (53 atoms, 50 k-points): 66 s to 2.0 min each on 16 vCPUs (AMD EPYC), summing to 6.2 min.", "Together these used 2.3 vCPU-hours."]}}